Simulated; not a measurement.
{"formula": "C16H12Cl2CuN2O6", "space_group": "P-1", "property": "magnetic ground state among collinear orders", "method": {"name": "r²SCAN+rVV10", "program": "dft", "known_error": "On insulators without a U in our tests, it told rightly whether a magnet has a net moment or is an antiferromagnet in 124 of 135, missed measured ordered moments by 0.4 μB on average, and gave an order to 9 of 22 that really have none. Its competing phases and elements may have used any of our builds. Put on one zero, their energies agreed within 0.13 meV per atom in nine of ten, but about one magnetic run in fifty ended in another state."}, "notes": ["The moments are spins alone, and a site's is that within a sphere whose radius is about 0.4 of its atom's shortest bond.", "A label such as N1 counts that element's sites, in the structure's order.", "Without a U, the gap in r²SCAN+rVV10 of a compound with moments on an open d shell can be several times too narrow."], "caution": "Some of these results are doubtful; see the notes after them.", "structure": {"cell": {"a": 7.073, "b": 9.975, "c": 12.836, "alpha": 67.97, "beta": 71.95, "gamma": 77.86}, "sites": [["N", "2i", 0.2239, 0.3163, 0.2441], ["N", "2i", 0.2306, 0.1029, 0.4379], ["H", "2i", 0.0521, 0.5803, 0.394], ["H", "2i", 0.0942, 0.3031, 0.7666], ["H", "2i", 0.1351, 0.0902, 0.9372], ["H", "2i", 0.1957, 0.5355, 0.161], ["H", "2i", 0.23, 0.5139, 0.9668], ["H", "2i", 0.2848, 0.5482, 0.3798], ["H", "2i", 0.2822, 0.2696, 0.9493], ["H", "2i", 0.2865, 0.811, 0.7323], ["H", "2i", 0.2891, 0.8935, 0.545], ["H", "2i", 0.303, 0.8273, 0.4141], ["H", "2i", 0.3269, -0.0078, 0.0517], ["H", "2i", 0.347, 0.7877, 0.2312], ["Cu", "2i", 0.1844, 0.3122, 0.4042], ["C", "2i", 0.1358, 0.1957, 0.7588], ["C", "2i", 0.161, 0.1816, 0.6496], ["C", "2i", 0.1608, 0.0768, 0.8539], ["C", "2i", 0.2177, 0.4305, 0.1497], ["C", "2i", 0.2194, 0.0391, 0.6409], ["C", "2i", 0.2142, 0.9381, 0.8441], ["C", "2i", 0.2367, 0.4173, 0.0417], ["C", "2i", 0.2444, 0.9185, 0.7399], ["C", "2i", 0.2481, 0.0077, 0.5376], ["C", "2i", 0.2514, 0.1804, 0.2373], ["C", "2i", 0.2598, 0.0615, 0.3406], ["C", "2i", 0.2645, 0.2814, 0.0327], ["C", "2i", 0.2739, 0.1571, 0.1316], ["C", "2i", 0.2948, 0.9212, 0.3372], ["C", "2i", 0.3083, 0.0126, 0.1316], ["C", "2i", 0.3193, 0.8984, 0.2321], ["O", "2i", 0.1257, 0.2966, 0.5637], ["O", "2i", 0.1756, 0.5276, 0.3585], ["O", "2i", 0.1898, 0.6054, 0.5757], ["O", "2i", 0.2261, 0.533, 0.7674], ["O", "2i", 0.4554, 0.4295, 0.6321], ["O", "2i", 0.4584, 0.6764, 0.6089], ["Cl", "2i", 0.2394, 0.7883, 0.9664], ["Cl", "2i", 0.3317, 0.5601, 0.6467]], "relaxed_in": "r²SCAN+rVV10", "starting_structure": "a measured one from the Crystallography Open Database"}, "values": {"magnetic_order": "antiferromagnetic", "kind_of_order_is_decided_in_this_method": true, "net_moment_μB_per_formula_unit": 0.0, "site_moments_μB": {"N1": [0.05, -0.05], "N2": [0.07, -0.07], "Cu": [0.66, -0.66], "O1": [0.06, -0.06]}, "list_of_orders": [{"order": "spins opposed in all of the Cu–Cu pairs at 5.07 Å, none at 6.56 Å, all at 6.96 Å and none at 9.53 Å", "energy_meV_per_magnetic_atom": -1.1}, {"order": "the ground state's order (spins opposed in all of the Cu–Cu pairs at 5.07 Å, all at 6.56 Å, all at 6.96 Å and all at 9.53 Å)", "energy_meV_per_magnetic_atom": -1.1}, {"order": "spins opposed in all of the Cu–Cu pairs at 5.07 Å, all at 6.56 Å, none at 6.96 Å and none at 9.53 Å", "energy_meV_per_magnetic_atom": -1.1}, {"order": "spins opposed in all of the Cu–Cu pairs at 5.07 Å, none at 6.56 Å, all at 6.96 Å and all at 9.53 Å", "energy_meV_per_magnetic_atom": -1.1}, {"order": "parallel spins", "energy_meV_per_magnetic_atom": 0}]}, "ground_state": {"method": "r²SCAN+rVV10", "program": "dft", "energy_above_hull_meV_per_atom": 440}, "notes_on_the_results": {"notes": ["By their coarse meshes of k-points, the list's energies can be several meV off.", "Spins are opposed in all of the Cu–Cu pairs at 5.07 Å and in all at 6.56 Å. The spins form alternating (011) layers, 3.8 to 5.0 Å apart.", "This is the lowest state found from 17 collinear starts. The list's distances and energies, per Cu, are from rougher runs with fewer k-points, on the structure relaxed from parallel spins. With the full k-points, and relaxed only where that promised a gain, this state lies 1.1 meV per Cu below parallel spins. Relaxing this order promised next to no gain, so its structure is the one to which the parallel start relaxed. The list leaves out further states, from −1.1 up."]}}